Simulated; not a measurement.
{"fragment": "Al(CH3)2", "formula": "AlC2H6", "covered_by": "Me-amd*, 5 in the cell, or 2.5 a nm²", "abbreviations": {"Me-amd": "N,N'-dimethylacetamidinate, C4H9N2"}, "face": "Al₃Sc(111)", "about": "Part of a network of reactions for the thermal atomic layer deposition of Al3Sc on itself. The slab was cut from the crystal at rev-vdW-DF2's lattice (a = 4.094 Å), and is 7.3 Å thick, with its lowest 50% of atoms held and Al and Sc outermost. In rev-vdW-DF2 it had the lowest surface energy of 9 endings of 5 low-index faces that aren't polar, each in its smallest cell, at chemical potentials midway between those of the film's equilibria with its two neighbouring solids. In rev-vdW-DF2's tests of this slab with Cl, CO and an adatom, a finer k-mesh than the energies' moved an energy of adsorption by up to 0.03 eV (2.3%), a wider cell (where the site was the same) by 0.04 eV (2.8%), and more held layers by 0.11 eV (7.6%), where the percentages are of those energies' mean size.", "method": "Plane-wave PAW DFT in our DFT code. rev-vdW-DF2 made the structures and vibrations, from starts that learned potentials proposed, and r²SCAN+rVV10, optB88-vdW and RPBE are single points on those structures. optB88-vdW is close kin to rev-vdW-DF2, so their agreement shows little. RPBE has no dispersion, so it binds large fragments too weakly, to the slab and to each other. A star marks what is adsorbed. Energies are electronic, with no zero-point energy unless they say so. PET-MAD ran with D3 dispersion. The slab is Al84Sc28, with its lowest 56 atoms held, in a cell of 2.03 nm² by 25 Å, with a dipole correction. Its k-mesh is 2×2 shifted for structures and 2×2 shifted for energies, which are extrapolated from a Gaussian smearing of 0.2 eV. Each energy had a search for lower electronic states. rev-vdW-DF2's also tested for a magnet, and the other methods have spin only where it found one. In a bond or a structure the slab's atoms are marked (s) and the layer's (l), and z is from the slab's highest atom under the layer alone. Atoms count as bonded within 1.22 times the sum of their covalent radii plus 0.1 Å, and hollows of different stacking aren't told apart. Wavenumbers are with the slab held still, so by the reduced mass the stretch of a bond to one of its atoms is too low, by up to about half where that atom is much the lighter. The layer is held still too, so the stretch of a heavy atom's bond to one of its light atoms can be several times too low. The layer's copies are spectators, and whatever the equation names is added to them. Every structure has that same count, which stay whole on the slab but are arranged anew, and its energy is taken against the layer alone, as its own search arranged it, which needn't be the lowest way. What is added can squeeze the spectators into the rest of a small cell, which can cost more than on a wide face at this coverage. Only a metal atom that is added, bare or in a complex, may bond to spectators, and not if one of its ligands is their like. Any other bond to one counts as another species, and so as another step. Whether such a layer would form, or last at a process's temperature, isn't tested here.", "the_layer_alone_in_rev-vdW-DF2": {"copies_by_their_bonds": {"N to 1 Al; N to 1 Sc": 2, "C to 1 Al and 1 Sc; N to 1 Al and 1 Sc (×2)": 2, "C to 1 Sc; N to 1 Al and 1 Sc (×2)": 1}}, "known_errors": ["Against 9 binding energies of H, O and small molecules on Ru, Rh and Ir, derived from measurements, the mean absolute error was 0.33 eV (29% of the mean size) in rev-vdW-DF2, 0.49 (43%) in r²SCAN+rVV10, 0.33 (29%) in optB88-vdW and 0.29 (25%) in RPBE. In rev-vdW-DF2, all of them were too strong. RPBE's error is mostly that of NH₃ and two alkanes, which it binds too weakly or not at all. In rev-vdW-DF2, 7 differences between them of over 0.2 eV (0.61 on average) were 25% off, and 100% had the right sign. So rev-vdW-DF2 missed our pass mark (0.2 eV and 25%, with differences under 50% off and 85% right in sign). Trends between faces are barely tested. No measured case had a halogen, a precursor or a large ligand, or was on Mo or a compound.", "In all 26 whole reactions that were checked against tabulated enthalpies (of metal halides, carbonyls and RuO₄), all four methods put the way from the gaseous precursor to the film too far uphill, by a mean 1.6 to 1.9 eV a molecule (47% to 57% of the mean size). Their spread doesn't show this error, and how it's shared among the steps is unknown.", "That check is of clean faces. Among spectators only two values were checked, water's binding among O on Ru and CO's barrier to burning among O on Rh (with 0.44 of a layer, against the measured 0.5), and the mean absolute error was 0.18 eV (20% of the mean size) in rev-vdW-DF2, 0.33 (37%) in r²SCAN+rVV10, 0.18 (21%) in optB88-vdW and 0.27 (30%) in RPBE. These are too few for a pass.", "A lower arrangement may exist. A fragment that is no step's reactant has seldom had such a start.", "Of 161 random states and tops on covered faces, a search twice as long from another seed found one lower by over 0.1 eV for 29 (18%), by 1.12 eV at most, and only a higher one for 25. It found one for 1 of the 2 that had none.", "In 14 random cases with no spin in the narrower cells, VASP's r²SCAN+rVV10 gave the saddles' heights over their two ends within 0.008 eV of this program's on average (1.0% of their mean size), and 0.04 eV at worst."], "search": "The learned potential PET-MAD relaxed 70 starts, and then 32 changes to the lowest. Another learned potential relaxed the lowest again. DFT relaxed 4 of the proposed structures.", "reaction": "Al(solid) + 2 CH4(g) → Al(CH3)2* + H2(g)", "its_energy_eV": {"covered": {"rev-vdW-DF2": 0.27, "r²SCAN+rVV10": 0.19, "optB88-vdW": 0.06, "RPBE": 2.29, "range": "2.23 eV, 317% of their mean size (0.21 eV without RPBE)", "signs": "agree"}, "clean": {"rev-vdW-DF2": 0.29, "r²SCAN+rVV10": 0.33, "optB88-vdW": 0.14, "RPBE": 0.91}}, "rise_from_the_clean_face_eV": {"rev-vdW-DF2": -0.03, "r²SCAN+rVV10": -0.14, "optB88-vdW": -0.08, "RPBE": 1.38, "range": "1.52 eV, 373% of their mean size (0.11 eV without RPBE)", "signs": "differ, but only by RPBE's"}, "in_rev-vdW-DF2": {"bonded": "Al to 2 Al and 1 Sc; C to 1 Sc", "bonded_on_the_clean_face": "Al to 2 Al and 1 Sc; C to 1 Sc", "bonds_to_the_slab_Å": {"Al1–Al(s)": [2.7, 2.73], "Al1–Sc(s)": [2.82], "C6–Sc(s)": [2.78]}, "own_bonds_Å": {"Al1–C2": 1.98, "C2–H3": 1.1, "C2–H4": 1.1, "C2–H5": 1.1, "Al1–C6": 2.02, "C6–H7": 1.11, "C6–H8": 1.1, "C6–H9": 1.1}, "bader_charge_e": -0.28, "bader_charges_e": {"Al1": 1.26, "C2": -0.69, "H3": -0.02, "H4": -0.01, "H5": -0.01, "C6": -0.74, "H7": -0.04, "H8": -0.01, "H9": -0.01}, "work_function_eV": {"the_layer_alone": 2.73, "with_it": 3.19}, "wavenumbers_cm-1": "79 95 112 121 136 154 166 226 243 528 571 589 616 627 698 1151 1203 1347 1390 1396 1401 2834 2914 2924 2970 2978 3031", "to_the_nearest_spectators_Å": ["H5–H(l) 2.20", "H5–H(l) 2.37", "H7–C(l) 3.10"], "structure_Å": "Al1 0.00 0.00 1.83; C2 -1.13 0.30 3.43; H3 -1.09 -0.59 4.09; H4 -0.77 1.16 4.01; H5 -2.19 0.47 3.18; C6 1.86 -0.47 2.45; H7 2.76 -0.64 1.82; H8 1.74 -1.40 3.03; H9 2.15 0.33 3.15; Sc(s) 1.79 -0.34 -0.32; Al(s) -0.38 1.60 -0.35; Al(s) -0.92 -1.39 -0.29; H(l) -3.46 2.24 2.90; H(l) -4.34 0.28 2.21; C(l) 5.11 -2.57 2.45"}, "notes": ["Some of the clean face's values are from a cell of another width."], "run_times": ["a search for a fragment's layers with the learned potential PET-MAD (247 atoms): 7,625 s on 16 vCPUs (AMD EPYC).", "anneals by molecular dynamics, and relaxations with a learned potential, and not DFT (187 atoms): 129 s on one shared H100.", "relaxations with a learned potential, and not DFT, 2 runs (187 to 196 atoms): 2 s each on one shared H100.", "rev-vdW-DF2 relaxation of a slab in our DFT code, 8 runs (187 to 196 atoms): 202 to 645 s each on 16 vCPUs (AMD EPYC, Intel Xeon).", "rev-vdW-DF2 single point on a slab in our DFT code, with a search for lower electronic states, 4 runs (187 to 196 atoms): 49 to 549 s each on 16 vCPUs (AMD EPYC, Intel Xeon).", "a search for a fragment's poses with the learned potential PET-MAD (121 atoms): 656 s on 16 vCPUs (AMD EPYC).", "a search for a fragment's poses among spectators with the learned potential PET-MAD (196 atoms): 2,035 s on 16 vCPUs (Intel Xeon).", "r²SCAN+rVV10 single point on a slab in our DFT code, with a search for lower electronic states, 2 runs (187 to 196 atoms): 122 to 136 s each on 16 vCPUs (AMD EPYC).", "optB88-vdW single point on a slab in our DFT code, with a search for lower electronic states, 2 runs (187 to 196 atoms): 47 to 100 s each on 16 vCPUs (AMD EPYC).", "RPBE single point on a slab in our DFT code, with a search for lower electronic states, 2 runs (187 to 196 atoms): 39 to 47 s each on 16 vCPUs (AMD EPYC, Intel Xeon).", "rev-vdW-DF2 force constants of an adsorbate by finite differences in our DFT code, 2 runs (196 atoms): 1,138 to 2,415 s each on 16 vCPUs (AMD EPYC, Intel Xeon)."]}